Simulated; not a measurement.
{"formula": "PbI2", "space_group": "R-3m", "property": "refractive index and optical absorption", "method": {"name": "r²SCAN+rVV10 by independent particles, moved to HSE06's gap, without excitons, local fields, phonons or spin–orbit coupling", "program": "dft", "known_error": "In our tests on 54 crystals with direct gaps over 1.2 eV, it missed the refractive index measured below the gap by 3% on average, while Abbe numbers were about a quarter too high, and absorption near the edge was often only half the measured."}, "notes": ["Local fields would lower the index and the absorption most for light polarised perpendicular to its layers. In our tests on four layered semiconductors, that index less the one within the layers was 0.2 to 0.6 too high, so a large birefringence may be half the real one, and a small one many times too small or of the wrong sign. If p, d or f levels of Pb and I form a band edge, spin–orbit coupling mixes them, which can brighten a weak or forbidden transition, though not one that parity forbids, and can shrink the spread between polarisations.", "The onsets share the error of HSE06's gap. In our tests on ten halides of Tl or Pb, HSE06 without spin–orbit coupling missed the measured gap by 0.3 eV on average, either way.", "In our tests on five halides of Tl or Pb, HSE06's gap with the coupling was 0.4 to 1.0 eV narrower than the measured one.", "The remaining notes are on the crystal's structure and ground state.", "Without spin–orbit coupling, the gap in r²SCAN+rVV10 of a halide of Tl or Pb is typically about 10% too narrow.", "With spin–orbit coupling a gap in r²SCAN+rVV10 is usually too narrow, so it needn't be nearer the real one than the gap without."], "caution": "Some of these results are doubtful; see the notes after them.", "structure": {"cell": {"a": 4.56, "c": 42.418}, "sites": [["Pb", "3a", 0, 0, 0], ["Pb", "3b", 0, 0, 0.5], ["I", "6c", 0, 0, 0.1223], ["I", "6c", 0, 0, 0.289]], "relaxed_in": "r²SCAN+rVV10", "starting_structure": "a measured one from the Crystallography Open Database"}, "values": {"refractive_index_at_long_wavelengths": 2.46, "electronic_permittivity": 6.04, "refractive_index_at_589_nm": 2.65, "refractive_index_at_589_nm_by_polarisation": {"across c": 2.67, "along c": 2.61}, "birefringence_at_long_wavelengths": 0.04, "birefringence_at_589_nm": 0.057, "abbe_number": 9.8, "onset_of_direct_absorption_at_1_per_μm_eV": 3.27, "onset_above_band_gap_eV": 0.33, "onset_of_direct_absorption_at_10_per_μm_eV": 3.68, "direct_absorption_at_589_nm_per_μm": 0, "efficiency_of_an_ideal_solar_cell_0.5_μm_thick_by_direct_absorption_percent": 3.0}, "measured": ["Measured on PbI2 (P-3m1): electronic permittivity 5.9 (along c, infrared reflectivity).", "Measured on PbI2 (2H, P-3m1): electronic permittivity 6.1 (in the basal plane).", "Measured on PbI2 (2H, P-3m1): electronic permittivity 5.9 (along c).", "Measured on PbI2 (P-3m1): refractive index 2.7.", "Measured on PbI2 (P-3m1): refractive index 2.8 (at 589 nm, in the basal plane).", "Measured on PbI2 (P-3m1): refractive index 2.13 (at 589 nm, along c)."], "ground_state": {"method": "r²SCAN+rVV10", "program": "dft", "energy_above_hull_meV_per_atom": 0, "magnetic_order": "none"}, "notes_on_the_results": {"notes": ["Every transition is moved up by 0.35 eV, which makes the least direct gap 2.94 eV, as in HSE06. That is also its band gap.", "The transition across r²SCAN+rVV10's least direct gap, at Γ, is weak: its Kane energy 2|p|²/m is 0.81 eV, as a mean over polarisations (0.00 across c and 2.4 along c). The first transition at that point whose mean Kane energy is 1 eV or more lies 0.81 eV higher.", "Direct absorption that is under 1 per μm, but can still matter in a thick piece, begins at the least direct gap of 2.94 eV.", "Some polarisation reaches 1 per μm at 3.02 eV, and at 3.44 eV all of them do, a spread of 0.42 eV. By axis, it is first reached at 3.44 eV across c and 3.02 eV along c.", "Up to 10 eV, the mean ε₂, smoothed by 0.1 eV, has peaks of 18 at 4.8 eV, 1.7 at 7.3 eV and 4.7 at 8.4 eV.", "Sunlight (AM1.5G) offers 2.2 mA/cm² above the band gap of 2.94 eV, of which a film 500 nm thick on a mirror, with no reflection at its front, absorbs 1.2. With only the radiative loss of a perfect absorber with that gap, a film's efficiency would be 3.0%.", "Spin–orbit coupling, which is left out, narrows the least direct gap by 0.89 eV, and may move the onsets by as much. The absorption at 589 nm could then be much stronger. The Abbe number would be lower, with the edge so near to blue light. A solar cell's efficiency could be far from this one."]}, "run_times": {"this_property": ["HSE06 single point with band energies (6 atoms, 49 k-points, bands at 3 k-points): 19 s on 16 vCPUs (AMD EPYC).", "r²SCAN+rVV10 single point with independent-particle optics (6 atoms, 100 k-points, 91 bands, k·p interpolation between the k-points): 47 s on 4 vCPUs (AMD EPYC).", "r²SCAN+rVV10 single point with independent-particle optics (6 atoms, 100 k-points, 1 k-point for the optics, 17 empty bands): 23 s on 4 vCPUs (AMD EPYC).", "Together these used 9.7 vCPU-minutes."]}}